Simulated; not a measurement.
{"formula": "TlSe3", "space_group": "Aea2", "property": "band gap", "method": {"name": "HSE06, without phonons or spin–orbit coupling", "program": "dft", "known_error": "In our tests HSE06 closed several narrow gaps, of up to 0.3 eV, and an optical one of 0.75 eV. A zero can also be false where the real crystal has a lower symmetry."}, "notes": ["The calculation keeps the crystal's symmetry, so it could miss a gap that needs orbitals or charges to order, or atoms to pair."], "values": {"band_gap_eV": 0.0, "band_gap_with_spin_orbit_eV": null}, "structure": {"cell": {"a": 7.747, "b": 7.884, "c": 7.35}, "sites": [["Tl", "4a", 0, 0, 0], ["Se", "4a", 0, 0, 0.4706], ["Se", "8b", 0.1627, 0.1772, 0.6576]], "relaxed_in": "r²SCAN+rVV10", "starting_structure": "a calculated one from the Alexandria database"}, "ground_state": {"method": "r²SCAN+rVV10", "program": "dft", "energy_above_hull_meV_per_atom": 77, "band_gap_eV": 0.0, "band_gap_with_spin_orbit_eV": 0.0, "magnetic_order": "none"}, "notes_on_the_results": {"notes": ["HSE06 with spin–orbit coupling wasn't run, since so plain a metal would have no gap with it either."]}, "run_times": {"this_property": ["HSE06 single point with band energies (8 atoms, 64 k-points, bands at 2 k-points): 56 s on 16 vCPUs (Intel Xeon)."]}}